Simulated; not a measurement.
{"fragment": "CH2C", "formula": "C2H2", "face": "Mo₅Si₃(110)", "about": "Part of a network of reactions for the thermal atomic layer deposition of Mo5Si3 on itself. The slab was cut from the crystal at rev-vdW-DF2's lattice (a = 9.661, c = 4.905 Å), and is 6.8 Å thick, with its lowest 39% of atoms held and Si outermost. In rev-vdW-DF2 it had the lowest surface energy of 18 endings of 3 low-index faces that aren't polar, each in its smallest cell, at chemical potentials midway between those of the film's equilibria with its two neighbouring solids. In rev-vdW-DF2's tests of this slab with Cl, CO and an adatom, a finer k-mesh than the energies' moved an energy of adsorption by up to 0.01 eV (0.7%), a wider cell (where the site was the same) by 0.010 eV (0.5%), and more held layers by 0.11 eV (5.8%), where the percentages are of those energies' mean size.", "method": "Plane-wave PAW DFT. rev-vdW-DF2 made the structures and vibrations, from starts that learned potentials proposed, and r²SCAN+rVV10, optB88-vdW and RPBE are single points on those structures. optB88-vdW is close kin to rev-vdW-DF2, so their agreement shows little, and RPBE has no dispersion, so it binds large fragments too weakly. A star marks what is adsorbed. Each fragment is alone in its cell on a clean face, where a film that grows is crowded and rough. Energies are electronic, with no zero-point energy unless they say so. The slab is Mo30Si24, with its lowest 21 atoms held, in a cell of 1.01 nm² by 22.5 Å, with a dipole correction. Its k-mesh is 2×2 shifted for structures and 3×3 for energies, which are extrapolated from a Gaussian smearing of 0.2 eV. Each energy had a search for lower electronic states. rev-vdW-DF2's also tested for a magnet, and the other methods have spin only where it found one. Free molecules and solids were relaxed in rev-vdW-DF2 too, in cells and meshes of their own, and each method has one cutoff for them and the slab. Atoms count as bonded within 1.22 times the sum of their covalent radii plus 0.1 Å, and hollows of different stacking aren't told apart. Wavenumbers are with the slab held still, so by the reduced mass the stretch of a bond to one of its atoms is too low, by up to about half where that atom is much the lighter.", "search": "The learned potential PET-MAD relaxed 40 starts, which were made by docking it at random sites. It then tried 16 changes to the lowest. Another learned potential relaxed 96 more starts. DFT relaxed 4 of the proposed structures.", "known_errors": ["Against 9 binding energies of H, O and small molecules on Ru, Rh and Ir, derived from measurements, the mean absolute error was 0.33 eV (29% of the mean size) in rev-vdW-DF2, 0.49 (43%) in r²SCAN+rVV10, 0.33 (29%) in optB88-vdW and 0.29 (25%) in RPBE. In rev-vdW-DF2, all of them were too strong. RPBE's error is mostly that of NH₃ and two alkanes, which it binds too weakly or not at all. In rev-vdW-DF2, 7 differences between them of over 0.2 eV (0.61 on average) were 25% off, and 100% had the right sign. So rev-vdW-DF2 missed our pass mark (0.2 eV and 25%, with differences under 50% off and 85% right in sign). Trends between faces are barely tested. No measured case had a halogen, a precursor or a large ligand, or was on Mo or a compound.", "A random 75 early fragments were searched again, about three times as hard and from another seed. In rev-vdW-DF2 that found a state over 0.1 eV lower (3% of a mean formation energy) in 6 of them, by at most 0.8 eV. The larger ones among them had had about 50 to 65 starts on PET-MAD, where later ones have 112."], "formation_energy_eV": {"reaction": "2 CH4(g) → CH2C* + 3 H2(g)", "rev-vdW-DF2": 1.94, "r²SCAN+rVV10": 2.13, "optB88-vdW": 1.94, "RPBE": 2.55, "range": "0.61 eV, 29% of their mean size (0.19 eV without RPBE)", "signs": "agree"}, "in_rev-vdW-DF2": {"bonded": "C to 1 Mo and 2 Si; C to 1 Mo", "bonds_to_the_slab_Å": {"C1–Si(s)": [1.86, 1.86], "C1–Mo(s)": [2.28], "C2–Mo(s)": [2.38]}, "own_bonds_Å": {"C1–C2": 1.41, "C2–H3": 1.09, "C2–H4": 1.09}, "bader_charge_e": -1.64, "bader_charges_e": {"C1": -1.56, "C2": -0.16, "H3": 0.04, "H4": 0.04}, "work_function_eV": {"clean": 4.92, "with_it": 4.73}, "d_band_centre_of_the_bonded_atoms_when_clean_eV": -0.32, "largest_move_of_a_slab_atom_Å": 0.1, "wavenumbers_cm-1": "188 240 398 527 530 690 861 1025 1258 1429 3007 3085", "poses_and_their_eV_above_it_on_the_structures_mesh": [["C to 1 Mo and 2 Si; C to 1 Mo", 0.0], ["C to 2 Mo and 1 Si; C to 1 Mo", 0.0], ["C to 2 Mo; C to 1 Mo", 0.26], ["C to 2 Mo", 0.66]], "structure_Å": "C1 0.00 0.00 0.97; C2 0.91 0.98 1.43; H3 0.53 1.92 1.83; H4 1.88 0.67 1.83; Mo(s) 0.84 0.91 -0.94; Si(s) 0.30 -1.56 0.01; Si(s) -1.58 0.19 0.01"}, "run_times": ["a search for a fragment's poses with the learned potential PET-MAD (58 atoms): 148 s on 16 vCPUs (Intel Xeon).", "relaxations with a learned potential, and not DFT (58 atoms): 18 s on one shared H100.", "rev-vdW-DF2 relaxation of a slab, 5 runs (54 to 58 atoms): 20 to 147 s each on 16 vCPUs (AMD EPYC, Intel Xeon).", "rev-vdW-DF2 single point on a slab, with a search for lower electronic states, 4 runs (54 to 58 atoms): 14 to 224 s each on 16 vCPUs (AMD EPYC, Intel Xeon).", "r²SCAN+rVV10 single point on a slab, with a search for lower electronic states, 2 runs (54 to 58 atoms): 79 to 105 s each on 16 vCPUs (AMD EPYC, Intel Xeon).", "optB88-vdW single point on a slab, with a search for lower electronic states, 2 runs (54 to 58 atoms): 19 to 47 s each on 16 vCPUs (AMD EPYC).", "RPBE single point on a slab, with a search for lower electronic states, 2 runs (54 to 58 atoms): 16 to 137 s each on 16 vCPUs (AMD EPYC, Intel Xeon).", "rev-vdW-DF2 force constants of an adsorbate by finite differences in the DFT code (58 atoms): 768 s on 16 vCPUs (Intel Xeon)."]}